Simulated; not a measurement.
{"formula": "CdMnBr4", "space_group": "P2/m", "property": "effective masses", "method": {"name": "r²SCAN+U+rVV10 without spin–orbit coupling or phonons, as the bare bands' conductivity masses, averaged over each edge's carriers at 300 K", "program": "The DFT code and BoltzTraP2 26.3.1", "known_error": "We have no test on magnets, whose masses depend strongly on the functional and the U."}, "notes": ["The layers lie in the bc plane.", "A carrier's mass is the harmonic mean over directions.", "The distance to the next band is the least at one k-point, among the states within 0.1 eV of the edge.", "The moments are held in their order, which a real crystal may have lost at 300 K. Another order, even of nearly the same energy, can halve or double a heavy mass.", "These masses can depend strongly on the U, and with the same U two codes differed by a quarter in one of our tests. Real carriers in such a crystal may hop as small polarons, which are left out.", "The remaining notes are on the crystal's structure and ground state.", "In our tests on five chlorides and bromides, the gap in r²SCAN with a U was up to 1.5 eV too narrow.", "r²SCAN+U+rVV10 can choose the wrong magnetic order, or give one to a crystal that really has none."], "values": {"electron_mass_mₑ": 0.38, "electron_masses_by_direction_mₑ": {"along c": 0.32, "along b": 0.35, "along a": 0.52}, "electron_mass_within_layers_mₑ": 0.33, "electron_density_of_states_mass_mₑ": 0.37, "effective_density_of_conduction_states_at_300_K_per_cm3": 5.7e+18, "distance_to_the_next_conduction_band_of_its_spin_eV": 0.53, "hole_mass_mₑ": 1.7, "hole_masses_by_direction_mₑ": {"along b": 0.61, "at 9° from c": 10, "at 9° from the normal to the bc plane": 14}, "hole_mass_within_layers_mₑ": 1.2, "hole_density_of_states_mass_mₑ": 4.1, "effective_density_of_valence_states_at_300_K_per_cm3": 2.1e+20, "distance_to_the_next_valence_band_of_its_spin_eV": 0.03}, "structure": {"cell": {"a": 6.264, "b": 3.918, "c": 6.805, "beta": 90.05}, "sites": [["Cd", "1a", 0, 0, 0], ["Mn", "1f", 0, 0.5, 0.5], ["Br", "2m", 0.2436, 0, 0.3412], ["Br", "2n", 0.2486, 0.5, 0.8257]], "relaxed_in": "r²SCAN+U+rVV10 (U = 1.7 eV on Mn)", "starting_structure": "a calculated one from the Alexandria database"}, "ground_state": {"method": "r²SCAN+U+rVV10", "program": "dft", "energy_above_hull_meV_per_atom": 3, "magnetic_order": "antiferromagnetic"}, "notes_on_the_results": {"notes": ["The magnetic cell is twice as large as the crystal's primitive cell. That folds the bands, so the next band can be the same one, brought from another wavevector."]}, "run_times": {"this_property": ["r²SCAN+U+rVV10 single point with band energies, 6 runs (12 atoms, 108 k-points, spin-polarised): from 15 s (bands at 56 k-points) to 58 s (bands at 320 k-points) on 16 vCPUs (Intel Xeon), summing to 3.7 min.", "BoltzTraP2, band interpolation and Boltzmann transport (12 atoms, 8 bands, 645 irreducible k-points): 33 s on 4 vCPUs (AMD EPYC).", "Together these used 61 vCPU-minutes."]}}